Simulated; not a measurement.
{"formula": "CaH2P2O7", "space_group": "C2/c", "property": "point defect", "of": {"defect": "N on O's site", "site": ["O", "4e", 0, 0.5252, 0.25]}, "method": {"name": "r²SCAN supercell at one k-point, searched from several starting structures in PBEsol, corrected for its size, and set against HSE06's band edges", "program": "VASP 6.6.1, with our DFT code for the band edges and the permittivity, and pydefect 0.10.1 for the correction", "known_error": "Twenty-four acceptors' levels were 0.26 eV from measured ones on average, and mostly too deep; formation energies were 0.5 eV off for Schottky and Frenkel pairs, nearly all in halides, and a like calculation of neutral oxygen vacancies was 0.8 eV off."}, "notes": ["The remaining notes are on the crystal's structure and ground state.", "The gap in r²SCAN is typically 20 to 30% too narrow, by our tests."], "caution": "Some of these results are doubtful; see the notes after them.", "structure": {"cell": {"a": 7.355, "b": 8.094, "c": 9.81, "beta": 100.97}, "sites": [["Ca", "4a", 0, 0, 0], ["H", "8f", 0.2138, 0.293, 0.1509], ["P", "8f", 0.1643, 0.3849, 0.6907], ["O", "4e", 0, 0.5252, 0.25], ["O", "8f", 0.0918, 0.24, 0.6049], ["O", "8f", 0.1949, 0.1728, 0.174], ["O", "8f", 0.2433, 0.0206, 0.8755]], "relaxed_in": "r²SCAN", "starting_structure": "a calculated one from the Materials Project"}, "values": {"host_band_gap_eV": 7.7, "stable_charges": null, "transition_levels": [{"charges": "+3/+2", "above_valence_band_eV": 0.81, "below_conduction_band_eV": 6.89}, {"charges": "+2/+1", "above_valence_band_eV": null, "below_conduction_band_eV": null}, {"charges": "+1/0", "above_valence_band_eV": null, "below_conduction_band_eV": null}, {"charges": "0/-1", "above_valence_band_eV": 2.72, "below_conduction_band_eV": 4.98}], "formation_energy_with_fermi_level_at_valence_band_top_eV": {"+3": 0.4, "+2": 1.21, "+1": null, "0": 3.48, "-1": 6.21}, "formation_energy_with_fermi_level_in_mid_gap_eV": 2.35, "growth_for_these_energies": {"favours_the_defect": "most", "chemical_potentials_from_elements_at_0_K_eV": {"N": -1.03, "O": -2.03}, "in_equilibrium_with": ["H₂ gas at 1000 K and 1 bar", "N₂ gas at 1000 K and 1 bar", "solid CaP₂O₆"]}, "unpaired_electrons": {"+3": 0, "+2": 1, "+1": 0, "0": 1, "-1": 0}, "capture_of_a_carrier": {"charge_before": 0, "captures": "electron", "zero_phonon_line_eV": 4.98, "relaxation_energy_eV": 1.73, "mean_phonon_energy_meV": 106, "huang_rhys_factor": 16.3, "classical_barrier_to_nonradiative_capture_eV": 1.52, "emission_peak_if_radiative_eV": 3.24, "emission_width_at_300_K_eV": 1.03}}, "ground_state": {"method": "r²SCAN", "program": "our DFT code", "energy_above_hull_meV_per_atom": 0, "magnetic_order": "none"}, "notes_on_the_results": {"notes": ["Charges from +3 to −1 were calculated, in a supercell of 96 atoms whose images lie 10.9 Å apart. There, at one mean-value k-point, away from Γ, VASP relaxed 18 defect structures with PBEsol, and then, with r²SCAN, the best at each charge that the defect held. A relaxation stops, often at its first step in the second functional, once it is predicted to gain under 4 meV more in the first or 8 meV in the second, and that gain is counted. One that runs out of steps may have up to 50 meV left. The size correction (after Kumagai and Oba) uses a static permittivity of 5.0 to 7.0 by axis. Of three sites it is on the one that is lowest at a charge of −1, by 0.34 and 1.70 eV in PBEsol. Its other charges were started only there, and on another site its levels may differ. Of the four sites that O has, only three were calculated.", "Aligned by the mean electrostatic potential, HSE06's valence-band top lies 0.83 eV below r²SCAN's, and its conduction-band bottom 0.35 eV above r²SCAN's, whose gap is 6.52 eV with the supercell's settings. Unless it is said below, a deep level stays put while those edges move, so its depth changes by that edge's shift.", "At a charge of −1, it has 2 P at 1.57 Å, where O had 2 P at 1.61 Å. At a charge of 0, with one unpaired electron and 68% of the atoms' spin on one N, it has 2 P at 1.66 Å, where O had 2 P at 1.61 Å. At a charge of +2, with one unpaired electron and 90% of the atoms' spin on one O and one N, it has 1 O at 1.30 Å and 2 P at 1.75 to 1.78 Å, where O had 2 P at 1.61 Å, and lies 1.1 Å off the site, and one O atom has moved 2.2 Å towards the defect's site. At a charge of +3, it has 1 O at 1.21 Å, where O had 2 P at 1.61 Å (of which 2 P are now 1.85 to 1.91 Å away), and lies 1.0 Å off the site, and one O atom has moved 2.7 Å off its site.", "At a charge of +1 it or the atoms near it can rearrange, but the best such structure that was found misses being stable by 0.29 eV where it comes nearest: it has 2 P at 1.66 to 1.72 Å and 1 O at 1.68 Å, where O had 2 P at 1.61 Å, and lies 0.6 Å off the site.", "At a charge of 0 the defect can capture an electron from the conduction-band bottom, which frees 4.98 eV. The atoms then move, by 2.6 amu^½ Å in mass-weighted distance, and give 1.73 eV to phonons, so the emission peaks at 3.24 eV. Of that relaxation, 0.51 eV is the correction for the cell's size, mostly for the ions' polarisation beyond it. The motion and its forces are only those within the cell. By the forces that set off that motion, the phonons' mean energy is 106 meV, and so the Huang–Rhys factor is 16. That makes the band 1.01 eV wide at half its height in the cold, and 1.03 eV at 300 K. The two states' parabolas cross 1.5 eV up, which is the classical barrier to capture without light. Any error in HSE06's gap passes into these energies. Stiff modes rule the phonons' mean energy, so the Huang–Rhys factor is a lower bound. The electron is taken from its band's edge, though by this method it first traps itself in this crystal, by 1.49 eV, which would lower the zero-phonon line by as much. In our tests in GaN, this method's emission peaks were 0.15 to 0.9 eV too low.", "The closed shell at a charge of +1 came out unstable beside a stable open one, from whose structure it wasn't started. So a lower form or spin of it may have been missed, and its energy and levels aren't settled.", "These numbers aren't settled, and are only for information. The charges that came out stable are +3, +2, 0 and −1. With the Fermi level at the valence-band top, the formation energy came out at 2.64 eV at a charge of +1. Counted from the valence-band top, the runs put the level (+2/0) at 1.14 eV.", "H₂, N₂ and O₂ are taken as no richer than at 1000 K and 1 bar, and all else is at 0 K. With the Fermi level less than 1.50 eV below the conduction-band bottom its energy is below zero, so it would form until it had pushed the Fermi level back.", "The size correction reaches 2.6 eV, so the energy at a charge of +3 is less sure. The level (+3/+2) lies inside r²SCAN's own valence band, and would leave the gap if it moved with that edge to HSE06's. By this method, the last hole at a charge of +3 is bound hardly more deeply, if at all, than one that traps itself in the perfect crystal, which gains 1.43 eV with its self-interaction avoided. So it may belong or pass to the host, and that charge may not be stable. Only the nearest neighbours are listed, so longer bonds may be left out. HSE06 often makes so wide a gap too narrow, by a few tenths of an eV or, in the widest, by over 2 eV, so levels may lie further from one edge or both than is given, and one just inside the true gap may be missed. The edges' error also passes into the formation energies of charged states, and of those with a shallow or localised carrier."]}, "run_times": {"this_property": ["Our DFT code, r²SCAN single point (24 atoms, 30 k-points): 14 s on 4 vCPUs (AMD EPYC).", "Our DFT code, HSE06 single point with band energies (24 atoms, 18 k-points, bands at 1 k-point): 42 s on 16 vCPUs (AMD EPYC).", "Our DFT code, r²SCAN single point with band energies (24 atoms, 75 k-points, bands at 4 k-points): 4 s on 16 vCPUs (AMD EPYC).", "Our DFT code, r²SCAN DFPT Γ-point phonons, permittivity and Born charges with their ground state (24 atoms, 30 k-points, further k-points of its own for the field's response): 35 s on 16 vCPUs (AMD EPYC).", "pydefect, finite-size charge corrections, 22 runs: 2 to 3 s each on 4 vCPUs, summing to 52 s.", "Its runs, timed or not, include those on the perfect crystal, and any on an element, but not those behind its hull of competing phases."]}}